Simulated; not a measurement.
{"film": "amorphous MgSiO₃", "gas": "Ar", "method": "Plane-wave PAW DFT in VASP 6.6.1, at Γ, in fixed periodic cells with one neutral molecule or atom of the gas. The learned potential PET-MAD-S 1.6, with D3, proposed the sites and paths, and chose the optimiser's steps. Any structure here was then relaxed on r²SCAN+rVV10's own forces, with a cutoff of 400 eV and VASP's standard PAW datasets for most non-metals. Those settings also gave the vibrations, and leave multiple bonds such as N₂'s about 1% too long. Energies are single points at those structures, with more accurate datasets and a cutoff of 600 eV, in r²SCAN+rVV10, rev-vdW-DF2, PBE0-D3(BJ) and r²SCAN. The last lacks long-range dispersion, and any of them may prefer another site or path than the first's. Spin is assumed to be absent. Energies have no zero-point or thermal term, unless they say so.", "cells": "The film is modelled by 5 periodic cells, with no surface, which were chosen from 8 for a low energy and a wide gap. They were quenched from the melt, with springs to keep hot anions from pairing: 5 by the learned potential NEP89, under 1 GPa, at a median of about 9 K/ps. The learned potential PET-MAD-S 1.6 then annealed each briefly and kept whichever of 210 or more local disturbances lowered it, and r²SCAN+rVV10 relaxed it to zero stress. This case tried 5 of them, with their atoms relaxed again in VASP.", "check_against_measurements": "This case has no verdict of its own. r²SCAN+rVV10's medians, with zero-point energy, were compared with measurements by marks that were set beforehand. For He, Ne, H₂, O₂, Ar and N₂ in plain, melt-quenched amorphous SiO₂ they're 0.07 eV from silica glass's heats of solution on average, and five bind too strongly. That passes the mark of 0.1 eV, but is 64% of their mean size, so it shows little more than that they're small. SiO₂ of ordinary density that was built by bond switching does the same.", "known_errors": "These are in r²SCAN+rVV10, with percentages of the values' mean size. A case's cells scatter by 0.12 eV (33%) on average, as a standard deviation, so a median of five is itself rough. In cells of 22 films, nearly all of light elements, eight k-points, relaxing at the final settings, or single points in a second code (our DFT code) each moved the value by at most 0.006 eV (under 2%) on average, as did eight copies of the cell with one molecule, in the learned potential. A harder search from another seed found a site more than 0.05 eV lower in 1 of 30 cells, by 0.38 eV (57% of that one).", "film_alone": {"atoms_in_a_cell": {"Mg": 22, "O": 66, "Si": 22}, "density_g_per_cm3": 2.81, "median_gap_at_Γ_eV": {"r²SCAN+rVV10": 4.24, "rev-vdW-DF2": 3.65, "PBE0-D3(BJ)": 6.2, "r²SCAN": 4.34}}, "definitions": "A cell's energy of solution is that of moving one molecule or atom from the vacuum to the lowest site found in that cell, and is negative where it binds. The gas has to stay whole, with no new covalent bond, though it may bind to a metal's ion, and H₂O, NH₃, HF and H₂ to any cation. The potential relaxed it from dozens of starts in each cell, and r²SCAN+rVV10 from the lowest few of those. A real film also has rare sites that cells so small lack, which could hold the first of a gas more tightly. The gas's vibrations are harmonic, with the film held. One whose force constant is negative or under 0.05 eV/Å² is listed as soft, and is raised to that wherever it's used. The film's strain energy is that of its atoms as they stand, with the gas taken away, minus the relaxed film's. Two of the film's atoms count as bonded up to 0.33 Å beyond their covalent radii's sum, but not a metal to a metal, Si or Ge, nor two cations that only share an edge. A bond is listed as broken or made only if their distance also changes by more than 0.5 Å.", "cells_with_a_value": 5, "median_energy_of_solution_eV": {"r²SCAN+rVV10": 0.26, "rev-vdW-DF2": 0.47, "PBE0-D3(BJ)": 0.31, "r²SCAN": 0.53}, "methods_with_dispersion_agree": {"on_the_sign": true, "spread_eV": 0.21, "as_a_percent_of_r²SCAN+rVV10's": 81}, "r²SCAN+rVV10's_median_with_the_gas's_zero-point_energy_eV": 0.29, "by_cell": {"cell 1": {"energy_above_the_free_gas_eV": {"r²SCAN+rVV10": 0.18, "rev-vdW-DF2": 0.31, "PBE0-D3(BJ)": 0.22, "r²SCAN": 0.46}, "r²SCAN+rVV10": {"zero-point_energy_above_the_free_gas's_eV": 0.02, "gas's_wavenumbers_per_cm": [60, 120, 150], "nearest_contacts_Å": "Ar···O 2.86, Ar···O 2.90, Ar···O 2.91, Ar···Mg 3.11, Ar···O 3.15, Ar···O 3.25", "gas's_Bader_charge": -0.03, "from_its_centre_to_the_untouched_film's_nearest_atom_Å": 2.3, "film's_largest_move_Å": "O 0.56", "film's_strain_energy_eV": 0.22, "film's_bonds_changed": {"broken": {"Mg–O": 1}, "made": {"Mg–O": 2}}, "film's_atoms_within_4_Å_of_that_centre": "O -0.84 -0.16 -2.73; O -0.93 -1.93 1.95; O 2.76 0.90 0.25; Mg 1.12 -1.87 2.22; O -0.65 0.84 2.97; O 1.03 2.96 0.85; O 1.81 -0.11 2.78; O -1.46 2.42 -1.74; Mg -2.10 -0.48 2.53; Mg -2.36 -1.42 -1.90; O -3.31 -0.91 -0.08; Mg -0.45 3.38 -0.41; O 1.47 -2.89 -1.16; Si -1.77 1.20 -2.76; Si 2.57 2.40 0.83; Mg -0.31 2.82 2.50; Mg 1.03 -0.13 -3.64; O -1.76 3.25 1.12; Si 0.76 0.61 3.76; O -0.88 -3.24 -2.01; O 2.50 -2.84 1.28"}}, "cell 2": {"energy_above_the_free_gas_eV": {"r²SCAN+rVV10": -0.06, "rev-vdW-DF2": 0.06, "PBE0-D3(BJ)": -0.01, "r²SCAN": 0.2}, "r²SCAN+rVV10": {"zero-point_energy_above_the_free_gas's_eV": 0.02, "gas's_wavenumbers_per_cm": [50, 90, 160], "nearest_contacts_Å": "Ar···O 2.82, Ar···O 2.96, Ar···O 3.02, Ar···O 3.19, Ar···O 3.20, Ar···O 3.27", "gas's_Bader_charge": -0.02, "from_its_centre_to_the_untouched_film's_nearest_atom_Å": 2.69, "film's_largest_move_Å": "O 0.14", "film's_strain_energy_eV": 0.05, "film's_bonds_changed": "none", "film's_atoms_within_4_Å_of_that_centre": "O 0.40 -0.45 -2.75; O -1.16 1.11 2.49; O 0.24 -1.89 2.34; O 2.48 -0.43 1.95; O -3.07 0.60 0.66; O 2.08 1.42 -2.09; Mg -1.67 -1.82 2.25; Si 0.80 1.09 -3.07; Si -2.43 1.75 1.64; Mg -1.09 3.04 -1.11; O 0.92 3.31 -0.64; O -0.44 2.06 -2.82; O 1.07 2.69 2.07; Si 1.84 -1.74 2.52; O -1.87 2.98 0.78; Mg 1.70 -3.22 -0.26; Si 0.07 2.01 3.12; O 2.02 -2.44 -1.94; O -2.75 1.98 -1.58; Si 1.25 -1.77 -3.17; O -1.60 -3.20 -1.43; Si -3.70 0.95 -0.84; Si 2.21 2.92 -1.48"}}, "cell 3": {"energy_above_the_free_gas_eV": {"r²SCAN+rVV10": 0.69, "rev-vdW-DF2": 0.87, "PBE0-D3(BJ)": 0.74, "r²SCAN": 0.97}, "r²SCAN+rVV10": {"zero-point_energy_above_the_free_gas's_eV": 0.03, "gas's_wavenumbers_per_cm": [80, 120, 230], "nearest_contacts_Å": "Ar···O 2.66, Ar···O 2.73, Ar···Mg 2.78, Ar···O 2.90, Ar···O 3.05, Ar···O 3.05", "gas's_Bader_charge": -0.03, "from_its_centre_to_the_untouched_film's_nearest_atom_Å": 2.27, "film's_largest_move_Å": "O 0.46", "film's_strain_energy_eV": 0.33, "film's_bonds_changed": "none", "film's_atoms_within_4_Å_of_that_centre": "O 2.18 -0.76 1.31; O -2.09 0.58 -1.65; Mg -1.53 -1.93 1.30; O 0.31 1.44 -2.50; O -2.91 -0.40 0.79; O 0.42 2.19 2.08; Si -1.00 0.49 -2.85; O 0.28 -2.81 1.17; O -0.52 3.06 -0.29; Si -3.06 0.70 -0.40; Mg 2.16 1.21 2.03; O -0.49 -1.03 -3.00; O -1.30 -0.86 2.90; Si 1.64 -2.22 1.81; O 2.05 2.69 0.32; Si 0.64 3.30 0.83; Mg 3.66 -0.67 0.10; O -3.01 2.20 0.19; O -2.11 -3.34 -0.03"}}, "cell 4": {"energy_above_the_free_gas_eV": {"r²SCAN+rVV10": 0.26, "rev-vdW-DF2": 0.47, "PBE0-D3(BJ)": 0.31, "r²SCAN": 0.53}, "r²SCAN+rVV10": {"zero-point_energy_above_the_free_gas's_eV": 0.03, "gas's_wavenumbers_per_cm": [120, 150, 200], "nearest_contacts_Å": "Ar···Mg 2.56, Ar···O 2.79, Ar···O 2.82, Ar···O 2.83, Ar···O 2.88, Ar···O 2.93", "gas's_Bader_charge": -0.02, "from_its_centre_to_the_untouched_film's_nearest_atom_Å": 2.56, "film's_largest_move_Å": "Mg 0.69", "film's_strain_energy_eV": 0.1, "film's_bonds_changed": {"broken": {"Mg–O": 1}, "made": {"Mg–O": 1}}, "film's_atoms_within_4_Å_of_that_centre": "Mg 2.25 -1.17 -0.38; O -0.65 2.65 -0.56; O -2.14 0.99 1.54; O -2.38 -1.46 0.48; O 0.90 -2.65 -0.67; O -0.59 -0.82 -2.75; O 2.83 0.74 0.20; Mg -0.50 1.39 2.63; O 1.93 -0.01 -2.36; O 1.60 0.67 2.52; Si -3.15 -0.14 1.04; O 1.41 -2.07 2.34; Si 0.91 -0.83 -3.35; Si 3.01 1.01 1.78; O 0.31 3.16 1.81; Si 0.35 3.64 0.23; O -2.41 1.56 -2.29; Si 1.28 -0.76 3.36; O -0.25 -0.36 3.67; Mg 0.19 -3.57 1.02; Si -1.40 2.76 -2.06; Si -3.16 -2.32 -0.69; O -2.99 -1.53 -2.14; Mg 3.13 2.19 -1.13"}}, "cell 5": {"energy_above_the_free_gas_eV": {"r²SCAN+rVV10": 0.41, "rev-vdW-DF2": 0.71, "PBE0-D3(BJ)": 0.42, "r²SCAN": 0.67}, "r²SCAN+rVV10": {"zero-point_energy_above_the_free_gas's_eV": 0.03, "gas's_wavenumbers_per_cm": [100, 140, 200], "nearest_contacts_Å": "Ar···O 2.74, Ar···O 2.96, Ar···O 2.97, Ar···O 3.00, Ar···O 3.01, Ar···O 3.01", "gas's_Bader_charge": -0.02, "from_its_centre_to_the_untouched_film's_nearest_atom_Å": 2.47, "film's_largest_move_Å": "Mg 1.39", "film's_strain_energy_eV": 0.21, "part_of_that_which_stays_once_the_film_is_relaxed_without_the_gas_eV": 0.1, "film's_bonds_changed": {"broken": {"Mg–O": 4}, "made": {"Mg–O": 3}}, "film's_atoms_within_4_Å_of_that_centre": "O 0.59 2.52 -0.87; O -1.60 -0.27 2.47; O 2.10 -0.05 -2.10; O -1.82 1.53 -1.83; O 0.63 -2.90 -0.46; O 0.16 -2.20 2.05; O -2.97 -0.33 -0.34; O 2.51 -1.57 0.80; Si 1.32 -2.62 0.99; O -1.74 -2.19 -1.48; Si -0.25 -0.94 3.03; O 0.97 0.10 3.07; Mg 3.25 0.10 0.29; Si -0.64 2.66 -1.83; Si -3.04 1.20 -0.82; O -0.18 -0.25 -3.53; Si 1.32 -0.82 -3.34; Si -0.75 -3.44 -1.13; O -2.98 2.20 0.46; O 3.25 1.76 -0.67; Mg 0.80 2.02 3.13; Si -3.25 -1.86 -0.87; Mg -2.93 -1.62 2.03; Mg -2.88 1.22 2.44; Si 3.03 1.31 -2.19"}}}, "run_times": ["r²SCAN+rVV10 relaxation and vibrations of the free gas, in VASP (1 atoms): 98 s on 16 vCPUs (Intel Xeon).", "single points in r²SCAN+rVV10, then rev-vdW-DF2, then r²SCAN, then PBE0-D3(BJ), in VASP, 16 runs (1 to 111 atoms): 177 to 1,494 s each on 16 vCPUs (AMD EPYC, Intel Xeon).", "r²SCAN+rVV10 relaxation of the film alone, in VASP, 14 runs (110 atoms): 108 to 1,465 s each on 16 vCPUs (AMD EPYC, Intel Xeon).", "the search for sites and paths with the learned potential PET-MAD-S 1.6, 5 runs (111 atoms): 4,418 to 10,768 s each on 16 vCPUs (AMD EPYC, Intel Xeon).", "r²SCAN+rVV10 relaxation of the gas at a site, in VASP, 10 runs (111 atoms): 162 to 263 s each on 16 vCPUs (AMD EPYC, Intel Xeon).", "r²SCAN+rVV10 search for the saddle at a top, in VASP, 45 runs (111 atoms): 310 to 4,058 s each on 16 vCPUs (AMD EPYC, Intel Xeon).", "r²SCAN+rVV10 relaxations from both sides of the highest top, in VASP, 5 runs (111 atoms): 1,075 to 2,020 s each on 16 vCPUs (AMD EPYC, Intel Xeon).", "single points in r²SCAN+rVV10, in VASP, 10 runs (110 atoms): 225 to 329 s each on 16 vCPUs (AMD EPYC, Intel Xeon).", "r²SCAN+rVV10 vibrations of the gas in the held film, in VASP, 10 runs (111 atoms): 297 to 890 s each on 16 vCPUs (AMD EPYC, Intel Xeon)."]}